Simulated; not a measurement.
{"formula": "Y4N2S3", "space_group": "C2/c", "property": "band gap", "method": {"name": "HSE06, without phonons or spin–orbit coupling, but for the values that name the coupling", "program": "dft", "known_error": "In our tests on 150 semiconductors to which it gave 1 to 4 eV, HSE06 missed the measured gap by 0.3 eV on average, and was up to about 1 eV too narrow in ionic ones."}, "notes": ["HSE06's band edges were sought on its k-mesh, at points where the ground state's bands lie at or near their edges, and where its own levels pointed to a narrower gap. So a place that symmetry doesn't fix is usually taken from those bands, and is only rough.", "Coordinates of k are in the reciprocal axes of the conventional cell."], "structure": {"cell": {"a": 17.282, "b": 9.514, "c": 12.332, "beta": 134.98}, "sites": [["Y", "8f", 0.0916, 0.2045, 0.6828], ["Y", "8f", 0.1186, 0.192, 0.2451], ["Y", "8f", 0.1359, 0.4449, 0.0296], ["Y", "8f", 0.1759, 0.0424, 0.0644], ["N", "8f", 0.0836, 0.2297, 0.0377], ["N", "8f", 0.1907, 0.0093, 0.7535], ["S", "4c", 0.25, 0.25, 0], ["S", "4e", 0, 0.9755, 0.25], ["S", "8f", 0.0983, 0.4968, 0.7228], ["S", "8f", 0.141, 0.2496, 0.5065]], "relaxed_in": "r²SCAN", "starting_structure": "a guess, made by putting other elements into another crystal's structure, and relaxing or resizing it with learned potentials"}, "values": {"band_gap_eV": 2.57, "gap_type": "direct", "valence_top_at": "near k = (0, 0.72, 0)", "conduction_bottom_at": "near k = (0, 0.72, 0)", "least_direct_gap_eV": 2.57, "band_gap_with_spin_orbit_eV": 2.57}, "ground_state": {"method": "r²SCAN", "program": "dft", "energy_above_hull_meV_per_atom": 44, "band_gap_eV": 1.98, "magnetic_order": "none"}, "notes_on_the_results": {"notes": ["Spin–orbit coupling doesn't change the gap in r²SCAN on this structure, and so is taken not to change HSE06's.", "The remaining notes are on the crystal's structure and ground state.", "The crystal lies 44 meV per atom above another structure of this formula, one from the Materials Project in space group C2/m."]}, "run_times": {"this_property": ["HSE06 single point with band energies (36 atoms, 16 k-points, bands at 6 k-points): 1.8 min on 32 vCPUs (Intel Xeon).", "r²SCAN+SOC single point with band energies (36 atoms, 16 k-points, with a search for the band edges over many further k-points): 81 s on 16 vCPUs (Intel Xeon).", "Together these used 79 vCPU-minutes.", "Of these, the runs added for a study of the band edges with spin–orbit coupling (methods run: r²SCAN+SOC) used 22 vCPU-minutes.", "A calculation may also rest on runs that weren't added for it."]}}